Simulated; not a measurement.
{"formula": "La2Rh4PtSn3", "space_group": "P-4m2", "property": "orbital make-up of the electronic states", "method": {"name": "r²SCAN, with Löwdin's projections of the states", "program": "our DFT code", "known_error": "In our tests on 61 crystals, our DFT code and VASP agreed within 0.05 eV on a centre and 1 point on a share nine times in ten, but another choice of orbitals often changes a share by 10 to 60% of itself, and typically moves a centre by 0.1 eV, or by 0.3 for an early metal's d and 0.7 for a metal's p."}, "notes": ["Our DFT code projects the states on free atoms' orbitals, made orthogonal by Löwdin's method, and our own script averages over energy, so counts and shares are approximate.", "A shell's centre is the mean energy of the middle 80% of its filled states, over all its element's atoms, and its marks are the means around their 10% and 90% points. Its count includes its share of the bonds, so a formally empty shell has one too.", "Energies are from the Fermi level, and states are counted down to −12 eV, or −17 for La 5d, Sn 5s and Sn 5p. A shell may have gaps between its marks, so its centre is a mean and needn't be a level. Weight in a distant band can pull a mark far out, and the centre too.", "Densities of states are of both spins, and are converged to about 5%, except beside narrow peaks and in dips. Those at the Fermi level are averaged over about 0.1 eV, so beside a steep edge they take in its tail.", "The rest of the states lies in shells that aren't named, such as most elements' outer s, or in no orbital, as between the atoms. Most metals' empty p shells aren't projected on, so their neighbours' counts and shares take in part of that weight.", "The d shell of La is wide enough to take in part of the neighbours' states, so its weight in the filled states and at the Fermi level can be too high.", "The f shell of La is empty in the free atom, so its count is mixed in from other states, and its weight in the filled states and at the Fermi level depends much on the projection.", "These states are calculated without spin–orbit coupling, which would split Pt 5d and Sn 5p."], "structure": {"cell": {"a": 4.341, "c": 11.225}, "sites": [["La", "2g", 0, 0.5, 0.2644], ["Rh", "1a", 0, 0, 0], ["Rh", "1b", 0.5, 0.5, 0], ["Rh", "2g", 0, 0.5, 0.6424], ["Pt", "1c", 0.5, 0.5, 0.5], ["Sn", "1d", 0, 0, 0.5], ["Sn", "2g", 0, 0.5, 0.8732]], "relaxed_in": "r²SCAN", "starting_structure": "a calculated one from the Alexandria database"}, "values": {"filled_shells": {"La 5d": {"electrons_per_atom": 2.0, "centre_eV": -2.49, "lower_mark_eV": -6.4, "upper_mark_eV": -0.4}, "La 4f": {"electrons_per_atom": 0.2, "centre_eV": -1.74, "lower_mark_eV": -4.1, "upper_mark_eV": -0.2}, "Rh 4d": {"electrons_per_atom": 8.4, "centre_eV": -2.33, "lower_mark_eV": -4.0, "upper_mark_eV": -0.9}, "Pt 5d": {"electrons_per_atom": 9.0, "centre_eV": -3.03, "lower_mark_eV": -4.4, "upper_mark_eV": -0.8}, "Sn 5s": {"electrons_per_atom": 1.3, "centre_eV": -7.96, "lower_mark_eV": -8.9, "upper_mark_eV": -3.8}, "Sn 5p": {"electrons_per_atom": 2.6, "centre_eV": -3.14, "lower_mark_eV": -4.8, "upper_mark_eV": -0.7}}, "states_at_the_fermi_level_per_eV_per_atom": 0.59, "mean_states_per_eV_per_atom_in_ranges_from_the_fermi_level": {"−1.5 to 0 eV": 0.99, "−0.3 to 0 eV": 0.64, "0 to 0.3 eV": 0.56, "0 to 1.5 eV": 0.64}, "shares_at_the_fermi_level_percent": {"Rh 4d": 36, "La 5d": 21, "Sn 5p": 19, "Pt 5d": 11, "Sn 5s": 3, "La 4f": 3, "the rest": 8}, "states_at_the_fermi_level_per_eV_per_atom_of_its_element": {"La 5d": 0.61, "La 4f": 0.085, "Rh 4d": 0.53, "Pt 5d": 0.63, "Sn 5s": 0.063, "Sn 5p": 0.37}}, "ground_state": {"method": "r²SCAN", "program": "our DFT code", "energy_above_hull_meV_per_atom": 98, "magnetic_order": "none"}, "notes_on_the_results": {"notes": ["Within 1.5 eV of the Fermi level the density of states, per eV and atom and averaged over about 0.1 eV, is highest (1.79) at −1.30 eV. It stays above half of that from −2.68 to −0.88 eV, which reaches beyond those 1.5 eV. Within 1.5 eV of the Fermi level it is lowest (0.51) at +0.60 eV."]}, "run_times": {"this_property": ["Our DFT code, r²SCAN single point with density of states (10 atoms, 256 k-points, 1,350-point k-mesh for the density of states): 35 s on 16 vCPUs (Intel Xeon)."]}}